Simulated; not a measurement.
{"formula": "Y3Ni4Ga4", "space_group": "Immm", "property": "relaxed structure and formation energy", "method": {"name": "r²SCAN", "program": "dft", "known_error": "On magnetic metals in our tests, it missed measured formation enthalpies by 0.08 eV per atom and volumes by 2% on average. Its competing phases and elements may have used any of our builds. Put on one zero, their energies agreed within 0.13 meV per atom in nine of ten, but about one magnetic run in fifty ended in another state."}, "notes": ["A learned potential took the relaxation's first steps, and DFT finished it. No distortion of lower symmetry was looked for, except any that an order of spins or orbitals brings, so the crystal may be unstable against one.", "The hull is built from a list of measured and predicted phases of these elements, in the same method. Most of those were relaxed by a learned potential and then loosely by DFT, which in a few left the potential's cell as it was.", "In our tests the cohesive energies of 22 transition metals missed by 0.4 eV per atom on average, and a compound carries its elements' errors in proportion.", "The states at the Fermi level are averaged over about 0.1 eV.", "A label such as Y1 counts that element's sites, in the structure's order.", "The formation energy is relative to hcp Y (ferromagnetic in r²SCAN, unlike the real metal; the moments lower that metal by about 40 meV per Y atom), ferromagnetic fcc Ni and α-Ga.", "Our list of phases has no other structure of this formula, so none was compared."], "caution": "Some of these results are doubtful; see the notes after them.", "values": {"formation_energy_eV_per_atom": -0.599, "energy_above_hull_meV_per_atom": 44, "cohesive_energy_eV_per_atom": 4.45, "band_gap_eV": 0.0, "states_at_fermi_level_per_eV_per_atom": 0.6, "unenhanced_sommerfeld_coefficient_mJ_per_K2_per_mol_of_atoms": 1.4, "density_g_per_cm3": 6.73, "volume_Å3_per_atom": 17.51, "magnetic_order": "ferromagnetic", "kind_of_order_is_decided_in_this_method": false, "net_moment_μB_per_formula_unit": 0.43, "dimensions_of_bonding": 3, "is_polar": false, "nearest_neighbours_Å": {"Ni–Ga": 2.35, "Y–Ga": 3.03, "Y–Ni": 3.06}, "neighbours": {"Y1": "4 Ni at 3.07 Å and 8 Ga at 3.08 Å", "Y2": "6 Ga (2 at 3.03 and 4 at 3.04 Å) and 8 Ni (4 at 3.06, 2 at 3.09 and 2 at 3.29 Å)", "Ni1": "4 Ga (2 at 2.35 and 2 at 2.42 Å), 4 Ni at 2.81 Å and 4 Y (2 at 3.09 and 2 at 3.29 Å) [distorted cuboctahedron]", "Ni2": "3 Ga (2 at 2.37 and 1 at 2.40 Å) and 6 Y (4 at 3.06 and 2 at 3.07 Å)", "Ga1": "2 Ni at 2.37 Å, 1 Ga at 2.55 Å and 6 Y (2 at 3.03 and 4 at 3.08 Å)", "Ga2": "5 Ni (2 at 2.35, 1 at 2.40 and 2 at 2.42 Å) and 4 Y at 3.04 Å"}, "shortest_distances_of_other_pairs_Å": {"Y–Y": 3.79}, "lowest_mixture_of_other_formulas": [{"formula": "YNiGa", "space_group": "Pnma", "share_of_atoms": 0.545, "formation_energy_eV_per_atom": -0.658, "structure_is_from": "the Materials Project"}, {"formula": "YNi3Ga2", "space_group": "P-62m", "share_of_atoms": 0.273, "formation_energy_eV_per_atom": -0.566, "structure_is_by_analogy": true}, {"formula": "YNiGa2", "space_group": "Cmmm", "share_of_atoms": 0.182, "formation_energy_eV_per_atom": -0.708, "structure_is_by_analogy": true}], "energy_above_that_mixture_meV_per_atom": 44}, "structure": {"cell": {"a": 3.793, "b": 4.139, "c": 24.543}, "sites": [["Y", "2a", 0, 0, 0], ["Y", "4j", 0.5, 0, 0.3518], ["Ni", "4i", 0, 0, 0.2526], ["Ni", "4j", 0.5, 0, 0.0986], ["Ga", "4i", 0, 0, 0.4481], ["Ga", "4j", 0.5, 0, 0.1962]], "relaxed_in": "r²SCAN", "before_relaxation": {"source": "a calculated one from the Alexandria database", "space_group": "Immm", "cell": {"a": 3.728, "b": 4.196, "c": 25.095}, "sites": [["Y", "2a", 0, 0, 0], ["Y", "4j", 0.5, 0, 0.3525], ["Ni", "4i", 0, 0, 0.2542], ["Ni", "4j", 0.5, 0, 0.0977], ["Ga", "4i", 0, 0, 0.4484], ["Ga", "4j", 0.5, 0, 0.1946]]}}, "notes_on_the_results": {"notes": ["Another state ties with parallel spins, which are shown by convention.", "The YNi₃Ga₂ in the mixture lies 14 meV per atom below a measured form, which is in space group P6/mmm (COD 1523637).", "The YNiGa₂ in the mixture lies 14 meV per atom below a measured form, which is in space group Cmcm (COD 1523101).", "The relaxed crystal is itself among the listed phases, one from Alexandria.", "The magnetic order is undecided, since the lowest states are too close to rank with confidence. DFT often gives a metal weak moments that the real one lacks, so this one's may not be real."]}, "run_times": {"relaxation_and_ground_state": ["The learned potential PET-OMat, first guess at the structure, which DFT may not use (11 atoms): 12 s on 4 vCPUs (AMD EPYC).", "r²SCAN single point, 15 runs: from 8 s (11 atoms, 200 k-points, light settings) to 5.3 min (22 atoms, 242 k-points, spin-polarised) on 4 vCPUs, summing to 23 min.", "r²SCAN relaxation (11 atoms, 200 k-points, spin-polarised, 6 steps): 16 s on 16 vCPUs (AMD EPYC).", "r²SCAN relaxation, 2 runs (11 atoms, spin-polarised, 5 steps): 1.7 min (480 k-points) and 2.9 min (484 k-points) on 4 vCPUs (Intel Xeon).", "r²SCAN relaxation (22 atoms, 242 k-points, spin-polarised, 5 steps): 7 s on one H100 GPU.", "r²SCAN single point with band energies (11 atoms, 484 k-points, bands at 206 k-points, spin-polarised): 2.5 min on 4 vCPUs (Intel Xeon Platinum 8488C).", "Together these used 2.1 vCPU-hours and 7 s of an H100."]}}